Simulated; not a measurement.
{"formula": "Ru4Si3", "space_group": "Pnma", "property": "orbital make-up of the electronic states", "method": {"name": "r²SCAN, with Löwdin's projections of the states", "program": "our DFT code", "known_error": "In our tests on 61 crystals, our DFT code and VASP agreed within 0.05 eV on a centre and 1 point on a share nine times in ten, but another choice of orbitals often changes a share by 10 to 60% of itself, and typically moves a centre by 0.1 eV, or by 0.3 for an early metal's d and 0.7 for a metal's p."}, "notes": ["Our DFT code projects the states on free atoms' orbitals, made orthogonal by Löwdin's method, and our own script averages over energy, so counts and shares are approximate.", "A shell's centre is the mean energy of the middle 80% of its filled states, over all its element's atoms, and its marks are the means around their 10% and 90% points. Its count includes its share of the bonds, so a formally empty shell has one too.", "Energies are from the Fermi level, and states are counted down to −12 eV, or −17 for Si 3p. A shell may have gaps between its marks, so its centre is a mean and needn't be a level. Weight in a distant band can pull a mark far out, and the centre too.", "Densities of states are of both spins, and are converged to about 5%, except beside narrow peaks and in dips. Those at the Fermi level are averaged over about 0.1 eV, so beside a steep edge they take in its tail.", "The rest of the states lies in shells that aren't named, such as most elements' outer s, or in no orbital, as between the atoms. Most metals' empty p shells aren't projected on, so their neighbours' counts and shares take in part of that weight."], "values": {"filled_shells": {"Ru 4d": {"electrons_per_atom": 7.5, "centre_eV": -2.94, "lower_mark_eV": -6.3, "upper_mark_eV": -0.8}, "Si 3p": {"electrons_per_atom": 2.6, "centre_eV": -4.83, "lower_mark_eV": -8.1, "upper_mark_eV": -1.6}}, "states_at_the_fermi_level_per_eV_per_atom": 0.39, "mean_states_per_eV_per_atom_in_ranges_from_the_fermi_level": {"−1.5 to 0 eV": 0.84, "−0.3 to 0 eV": 0.38, "0 to 0.3 eV": 0.44, "0 to 1.5 eV": 0.34}, "shares_at_the_fermi_level_percent": {"Ru 4d": 79, "Si 3p": 11, "the rest": 10}, "states_at_the_fermi_level_per_eV_per_atom_of_its_element": {"Ru 4d": 0.54, "Si 3p": 0.096}}, "structure": {"cell": {"a": 5.177, "b": 4.008, "c": 17.13}, "sites": [["Ru", "4c", 0.0094, 0.25, 0.1067], ["Ru", "4c", 0.1733, 0.25, 0.5294], ["Ru", "4c", 0.3414, 0.25, 0.8361], ["Ru", "4c", 0.346, 0.25, 0.2358], ["Si", "4c", 0.0042, 0.25, 0.3965], ["Si", "4c", 0.1506, 0.25, 0.9663], ["Si", "4c", 0.377, 0.25, 0.69]], "relaxed_in": "r²SCAN", "starting_structure": "a calculated one from the Materials Project"}, "ground_state": {"method": "r²SCAN", "program": "our DFT code", "energy_above_hull_meV_per_atom": 11, "magnetic_order": "none"}, "notes_on_the_results": {"notes": ["Within 1.5 eV of the Fermi level the density of states, per eV and atom and averaged over about 0.1 eV, is highest (1.22) at −1.25 eV. Within 1.5 eV of the Fermi level it is lowest (0.17) at +0.65 eV."]}, "run_times": {"this_property": ["Our DFT code, r²SCAN single point with density of states (28 atoms, 189 k-points, 832-point k-mesh for the density of states): 90 s on 16 vCPUs (AMD EPYC)."]}}